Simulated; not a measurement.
{"formula": "AlSnSbO6", "space_group": "P-31c", "property": "point defect", "of": {"defect": "Sb vacancy"}, "method": {"name": "DD-RSH-CAM supercell at one k-point, with the atoms held where r²SCAN left them after a search in PBEsol, and corrected for its size", "program": "VASP 6.6.1, with our DFT code for the band gap and the permittivities, and pydefect 0.10.1 for the correction"}, "notes": ["Charges from +3 to −5 were calculated, in a supercell of 72 atoms whose images lie 10.0 Å apart. There, at one mean-value k-point, away from Γ, VASP relaxed 69 defect structures with PBEsol, and then, with r²SCAN, the best at each charge that the defect held. A relaxation stops, often at its first step in the second functional, once it is predicted to gain under 4 meV more in the first or 8 meV in the second, and that gain is counted. One that runs out of steps may have up to 50 meV left. The size correction (after Kumagai and Oba) uses a static permittivity of 10.7 to 12.3 by axis.", "Each charge's spin was chosen at a k-point that splits degenerate levels, and in PBEsol unless another came close there, so a higher one may be the true one. Only the nearest neighbours are listed, so longer bonds may be left out.", "The remaining notes are on the crystal's structure and ground state.", "The gap in r²SCAN is typically 20 to 30% too narrow, by our tests."], "caution": "Some of these results are doubtful; see the notes after them.", "values": {"host_band_gap_eV": 4.97, "stable_charges": [3, 2, 1, 0, -1, -2, -5], "transition_levels": [{"charges": "+3/+2", "above_valence_band_eV": 0.92, "below_conduction_band_eV": 4.06}, {"charges": "+2/+1", "above_valence_band_eV": 2.86, "below_conduction_band_eV": 2.11}, {"charges": "+1/0", "above_valence_band_eV": 3.25, "below_conduction_band_eV": 1.73}, {"charges": "0/-1", "above_valence_band_eV": 3.34, "below_conduction_band_eV": 1.64}, {"charges": "-1/-2", "above_valence_band_eV": 3.85, "below_conduction_band_eV": 1.12}, {"charges": "-2/-5", "above_valence_band_eV": 4.41, "below_conduction_band_eV": 0.57}]}, "structure": {"cell": {"a": 4.997, "c": 8.867}, "sites": [["Al", "2c", "1/3", "2/3", 0.25], ["Sn", "2b", 0, 0, 0], ["Sb", "2d", "2/3", "1/3", 0.25], ["O", "12i", 0.0113, 0.3521, 0.1323]], "relaxed_in": "r²SCAN", "starting_structure": "a calculated one from the Alexandria database"}, "ground_state": {"method": "r²SCAN", "program": "our DFT code", "energy_above_hull_meV_per_atom": 42, "magnetic_order": "none"}, "notes_on_the_results": {"notes": ["VASP then ran DD-RSH-CAM on nine of the defect's structures and on the perfect cell, with the atoms held. Those are the states that were stable in r²SCAN or might become so, and the hybrid hasn't tested any other charge. The valence-band top is the perfect cell's highest level, moved by r²SCAN's step from its k-point to the true top, and the gap of 5.0 eV is DD-RSH-CAM's by our DFT code. These values leave out spin–orbit coupling, which hardly changes the ground state's gap. DD-RSH-CAM's share of exact exchange falls from 100% at short range to 26% at long range, which is the inverse of the crystal's electronic permittivity, and is half way between at 0.3 Å.", "As the Fermi level rises through the gap, the defect's charge goes from +3 to +2, then +1, then 0, then −1, then −2, then −5. (+3/+2) lies 0.92 eV above the valence-band top and 4.06 eV below the conduction-band bottom. (+2/+1) lies 2.86 eV above the valence-band top and 2.11 eV below the conduction-band bottom. (+1/0) lies 3.25 eV above the valence-band top and 1.73 eV below the conduction-band bottom. (0/−1) lies 3.34 eV above the valence-band top and 1.64 eV below the conduction-band bottom. (−1/−2) lies 3.85 eV above the valence-band top and 1.12 eV below the conduction-band bottom. (−2/−5) lies 4.41 eV above the valence-band top and 0.57 eV below the conduction-band bottom. It takes more than one electron at once (negative U), and there the charge −3 lies 0.16 eV higher and −4 lies 0.15 eV higher.", "Counting from the valence-band top, the study from r²SCAN's energies, in HSE06's gap of 3.6 eV, has (+3/+2) at 0.64 eV; (+2/+1) at 1.31 eV; (+1/0) at 1.82 eV; (0/−1) at 1.96 eV; (−1/−2) at 2.58 eV; (−2/−3) at 3.32 eV; (−3/−4) at 3.54 eV. That puts (+3/+2) 2.92 eV, (+2/+1) 2.25 eV, (+1/0) 1.74 eV, (0/−1) 1.60 eV, (−1/−2) 0.98 eV, (−2/−3) 0.24 eV and (−3/−4) 0.02 eV below HSE06's conduction-band bottom.", "At a charge of −5, its 6 nearest O (at first 1.98 Å away) move about 0.1 Å outwards. At a charge of −2, with one unpaired electron and 92% of the atoms' spin on six O, its 6 nearest O (at first 1.98 Å away) move by under 0.05 Å on average. At a charge of −1, with two unpaired electrons and 91% of the atoms' spin on four O, its 6 nearest O (at first 1.98 Å away) move by up to 0.2 Å inwards, and two O have formed a bond of 1.47 Å. At a charge of 0, with one unpaired electron and 91% of the atoms' spin on two O, one O atom nearby moves 1.7 Å, into the empty site, and then has 2 O at 1.43 to 1.52 Å. At a charge of +1, with two unpaired electrons and 86% of the atoms' spin on two O, its 6 nearest O (at first 1.98 Å away) move by up to 0.1 Å outwards and 0.3 Å inwards, and 4 atoms have between them formed 2 O–O bonds of 1.47 Å.", "At a charge of +3, DD-RSH-CAM leaves a force of 2.7 eV/Å, net of any in the perfect cell, on an atom, so that state might gain up to some tenths of an eV by relaxing.", "At a charge of −3 or above, the vacancy's holes can bond the anions around it in many ways. So further starting structures brought those anions together, or moved one towards the empty site. The most promising new structures, if any, were also relaxed in r²SCAN, and count where it finds them clearly lower. A still lower one isn't ruled out. At a charge of −5 the correction for the cell's size is 7.5 eV. It takes the charge as a point, and hasn't been tested here at so high a charge, so what rests on that state is less sure than usual.", "In r²SCAN another spin lay about as low at a charge of +1 and −2. The hybrid wasn't run with that spin, so such a charge may be more stable than it seems here.", "The charge 0 is stable by only 0.04 eV, which is within this method's error, so it may not be stable at all. In the study in r²SCAN, the last hole at a charge of +3 is bound hardly more deeply, if at all, than one that traps itself in the perfect crystal, which gains 0.66 eV with its self-interaction avoided. So it may belong or pass to the host, and that charge may not be stable. In our tests on nine oxides of Zn, Cd or main-group metals, DD-RSH-CAM's gap was always wider than the measured one, by 0.7 eV on average. So this gap may be too wide, and levels may lie nearer one edge or both than is given."], "on_the_method": {"known_error": "This sort of defect wasn't checked systematically, but donors' levels deeper than 0.1 eV were 0.4 eV from measured ones on average, and anion vacancies' 0.2 eV."}}, "run_times": {"this_property": ["Our DFT code, r²SCAN DFPT permittivity and Born charges with their ground state (18 atoms, 75 k-points, further k-points of its own for the field's response): 17 s on 16 vCPUs (AMD EPYC).", "Our DFT code, RPA@r²SCAN dielectric matrix at one q-point with its ground state (18 atoms, 4 k-points, 800 empty bands, 150 eV screening cutoff): 14 s on 16 vCPUs (Intel Xeon).", "Our DFT code, DD-RSH-CAM single point (18 atoms, 75 k-points): 48 s on 16 vCPUs (Intel Xeon).", "Our DFT code, DD-RSH-CAM's screened stand-in single point with band energies (18 atoms, 75 k-points, bands at 1 k-point): 55 s on 16 vCPUs (Intel Xeon).", "Our DFT code, r²SCAN single point (18 atoms, 75 k-points): 11 s on 4 vCPUs (Intel Xeon).", "Our DFT code, HSE06 single point with band energies (18 atoms, 75 k-points, bands at 1 k-point): 76 s on 16 vCPUs (Intel Xeon).", "Our DFT code, r²SCAN single point with band energies (18 atoms, 144 k-points, bands at 4 k-points): 13 s on 4 vCPUs (Intel Xeon).", "Our DFT code, r²SCAN DFPT Γ-point phonons, permittivity and Born charges with their ground state (18 atoms, 75 k-points, further k-points of its own for the field's response): 55 s on 16 vCPUs (Intel Xeon).", "pydefect, finite-size charge corrections, 90 runs: 2 to 3 s each on 4 vCPUs, summing to 3.2 min.", "Its runs, timed or not, include those on the perfect crystal, and the semilocal search for the defect's structures."]}}